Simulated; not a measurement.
{"film": "amorphous In–Ga–Zn oxide (In:Ga:Zn = 2:1:2)", "defect": "an oxygen vacancy", "method": "Plane-wave PAW DFT in VASP 6.6.1, with the potentials In_d, Ga_d_GW, Zn, O and H, at 450 eV, in a periodic amorphous cell of about 72 metal atoms, made self-consistent at the one k-point (¼, ¼, ¼). Each run begins with a rough one in PBEsol, which in a charged cell gives a BRMIX warning, as it starts from neutral atoms. Every run is a single point at a structure that r²SCAN relaxed in our DFT code, in a cell that a learned potential had quenched. A defect's structure is a minimum from a search about one site. It needn't be the lowest there, nor its charge the stable one. The cell has one defect for about 100 O, and a uniform background cancels any charge. Its O are matched to the perfect film's by the least movement, which also names any vacant site, and a distance from the defect is from the nearest of that site and its H. r²SCAN and LAK are meta-GGAs, and HSE06 is a screened hybrid. A hyperfine coupling, as ESR or ENDOR sees it, is between the cell's one unpaired electron and a nucleus, with the atoms at rest, scalar relativity and no spin–orbit coupling. It has an isotropic (Fermi contact) part and a dipolar one, and its principal values include both. The core's polarisation is included for O, and left out for the metals. The nuclear g-factors are 5.586 for ¹H, −0.758 for ¹⁷O, 1.231 for ¹¹⁵In, 1.344 for ⁶⁹Ga and 0.350 for ⁶⁷Zn, from PySCF's table. An atom's spin is that within its own sphere, so the atoms' spins add up to less than one, and H's small sphere holds only about 37% of a neutral H atom's. The spread is the share of the atoms over which the spin lies, by the participation ratio of their spins' sizes. The pattern's standard deviation is that in field of all the ESR lines together, resolved splittings included, from the couplings of all the cell's In, Ga and H, taken as those isotopes, over all directions, at a g of 2 and in a much greater field. It isn't one line's width, and where one nucleus gives most of it, ESR may see separate lines. In, Ga and Zn count as bonded to O within 2.65, 2.35 and 2.5 Å, and to H within 2.45, 2.2 and 2.25, and H to O within 1.3.", "film's_making": "The film is modelled by 7 cubic, periodic and stoichiometric cells of 161 atoms, with no surface and no hydrogen of their own. A learned potential cooled each from a melt, at 10 K/ps from 1,900 to 700 K, at no pressure. 1 more of this film's cells was dropped for beginning to crystallise. r²SCAN relaxed the cells to zero pressure, though a cube keeps a shear stress of about 1 GPa, and aged them: it put a vacancy (neutral, and +2) or a proton at each O, or a hydride beside each metal atom, relaxed, undid that and relaxed again, and kept any form that was over 0.04 eV lower with no O–O or metal–metal bond. A wider search can still find lower ones. A sputtered or ALD film isn't made so, and its structure may differ.", "known_errors": "Such a form is almost never the stable one, and many sites have none. Of about 2,100, 99% lay over the mean of the two neighbouring charges in HSE06, and a neutral H atom by 1.7 to 3.2 eV. In eight small radicals in r²SCAN, each element's largest principal values were on average within 3% of those of PySCF with all electrons. In another, whose spin lies in a p orbital of O, r²SCAN's isotropic part there was 50% too large, and HSE06's 4%. At a Zn with spin in its d shell, the core's term that is left out can exceed the isotropic coupling. In six defects' cells in r²SCAN, four k-points moved the largest isotropic coupling by at most 3%, though in three the gap closed, so a larger cell, which wasn't tried, might not hold the electron so. LAK's and HSE06's values are at r²SCAN's structure, and would differ at their own. No second code has repeated a film.", "lab_check": "Against the largest principal values at ten nuclei, of interstitial Zn in ZnSe, H in CaF₂, muonium in MgO and the radicals ZnH, GaO and InO, HSE06's median miss was 5%, with eight within 30%, which passes our bars of 15% and three quarters. r²SCAN's was 5%, and LAK's 6%. But the only Ga and In among them, in GaO and InO, were 46 and 68% too small in HSE06, 30 and 44% in r²SCAN, and 10 and 12% in LAK. We found no measured coupling of a vacancy, or in a film.", "series": "Hyperfine couplings: oxygen vacancies in amorphous In–Ga–Zn oxide (In:Ga:Zn = 2:1:2)", "cell": {"name": "cell 3, site 75", "atoms_with_no_defect": "In28 Ga14 Zn28 O91", "side_Å": 12.62, "film's_density_g/cm³": 6.03}, "charge": "+1", "metals_about_the_vacant_site_in_the_perfect_film": "InGa2", "atoms_within_4_Å_of_the_defect_or_described_below,_by_their_numbers_in_this_cell,_xyz_in_Å": "the vacant site: 0.00 0.00 0.00; Ga 31: 1.26 1.06 0.40; Ga 34: 0.49 -1.49 -1.03; O 82: -0.64 1.04 1.50; In 22: -2.48 0.71 0.49; O 99: -0.80 -2.63 -0.22; O 150: -0.74 -1.10 -2.44; O 102: 0.72 2.78 -0.06; O 127: -2.11 1.73 -1.26; O 74: 2.09 1.05 2.03; Ga 32: -0.99 -0.27 2.92; O 108: 2.94 1.05 -0.56; O 153: 0.74 1.56 -2.81; O 117: -2.53 -0.90 1.93; O 126: 2.18 -2.13 -1.31; Zn 48: -2.31 -1.98 -1.41; In 15: -1.38 0.94 -3.05; Zn 61: -0.47 3.13 1.51; O 89: -0.16 -1.96 2.93; O 71: -3.61 -0.81 -0.49; Zn 44: -1.10 -3.24 1.80; Zn 52: 2.65 1.15 -2.58; In 5: 4.41 2.38 0.33; In 12: 3.14 -2.53 -3.44", "electrons": "one more than O²⁻, OH⁻, H⁻ and H₂ need", "spin's_spread": {"r²SCAN": 0.056, "LAK": 0.056, "HSE06": 0.048}, "atom_with_the_most_spin_in_its_sphere": {"r²SCAN": "Ga 34", "LAK": "Ga 34", "HSE06": "Ga 34"}, "nuclei,_which_are_any_H_and_the_atoms_with_the_most_spin_or_contact_density": [{"nucleus": "⁶⁹Ga of atom 34", "neighbours": "O at 1.83, 1.90 and 1.91 Å; nearest metal Zn at 2.86 Å", "from_the_defect_Å": 1.88, "in_the_perfect_film": "O at 1.83, 1.84, 1.90 and 1.92 Å; nearest metal Zn at 2.78 Å", "moved_from_there_Å": 0.15, "spin_in_s,_p_and_d": {"r²SCAN": "0.058 0.081 0.013", "LAK": "0.058 0.079 0.012", "HSE06": "0.060 0.085 0.015"}, "isotropic_coupling_MHz": {"r²SCAN": 1094, "LAK": 1105, "HSE06": 1122}, "principal_values_MHz": {"r²SCAN": [1035, 1041, 1207], "LAK": [1042, 1047, 1226], "HSE06": [1060, 1065, 1240]}}, {"nucleus": "⁶⁹Ga of atom 31", "neighbours": "O at 1.82, 1.86, 1.94 and 2.20 Å; nearest metal Zn at 2.92 Å", "from_the_defect_Å": 1.7, "in_the_perfect_film": "O at 1.83, 1.84, 1.85 and 1.87 Å; nearest metal Zn at 3.07 Å", "moved_from_there_Å": 0.17, "spin_in_s,_p_and_d": {"r²SCAN": "0.044 0.061 0.010", "LAK": "0.043 0.059 0.010", "HSE06": "0.046 0.064 0.011"}, "isotropic_coupling_MHz": {"r²SCAN": 821, "LAK": 819, "HSE06": 842}, "principal_values_MHz": {"r²SCAN": [779, 779, 906], "LAK": [773, 775, 910], "HSE06": [798, 799, 929]}}, {"nucleus": "¹⁷O of atom 126", "neighbours_(and_how_many_O_each_metal_has)": "Ga at 1.83 Å (3 O), In at 2.22 Å (5 O), In at 2.37 Å (6 O), In at 2.46 Å (6 O)", "from_the_defect_Å": 3.32, "in_the_perfect_film": "Ga at 1.84 Å (4 O), In at 2.15 Å (5 O), In at 2.49 Å (6 O), In at 2.50 Å (6 O)", "moved_from_there_Å": 0.18, "spin_in_s,_p_and_d": {"r²SCAN": "0.005 0.063 0.000", "LAK": "0.005 0.066 0.000", "HSE06": "0.005 0.060 0.000"}, "isotropic_coupling_MHz": {"r²SCAN": -40.5, "LAK": -43.0, "HSE06": -39.4}, "principal_values_MHz": {"r²SCAN": [-27.8, -28.0, -65.7], "LAK": [-30.3, -30.9, -67.7], "HSE06": [-27.0, -27.1, -64.0]}}, {"nucleus": "¹⁷O of atom 82", "neighbours_(and_how_many_O_each_metal_has)": "Ga at 1.96 Å (5 O), Zn at 2.10 Å (5 O), In at 2.13 Å (5 O), Ga at 2.20 Å (4 O)", "from_the_defect_Å": 1.94, "in_the_perfect_film": "Ga at 1.93 Å (5 O), Zn at 1.96 Å (4 O), In at 2.08 Å (6 O)", "moved_from_there_Å": 1.06, "spin_in_s,_p_and_d": {"r²SCAN": "0.004 0.051 0.000", "LAK": "0.005 0.056 0.000", "HSE06": "0.005 0.048 0.000"}, "isotropic_coupling_MHz": {"r²SCAN": -38.6, "LAK": -42.2, "HSE06": -38.8}, "principal_values_MHz": {"r²SCAN": [-28.6, -28.7, -58.4], "LAK": [-32.0, -32.3, -62.4], "HSE06": [-29.1, -29.2, -58.0]}}, {"nucleus": "¹¹⁵In of atom 5", "neighbours": "O at 2.04, 2.13, 2.14, 2.17 and 2.33 Å; nearest metal Ga at 3.22 Å", "from_the_defect_Å": 5.02, "in_the_perfect_film": "O at 2.04, 2.15, 2.15, 2.16 and 2.36 Å; nearest metal Ga at 3.31 Å", "moved_from_there_Å": 0.09, "spin_in_s,_p_and_d": {"r²SCAN": "0.002 0.003 0.001", "LAK": "0.002 0.003 0.001", "HSE06": "0.002 0.003 0.001"}, "isotropic_coupling_MHz": {"r²SCAN": 56.8, "LAK": 51.5, "HSE06": 56.8}, "principal_values_MHz": {"r²SCAN": [53.5, 53.5, 63.5], "LAK": [48.0, 48.1, 58.5], "HSE06": [53.4, 53.4, 63.5]}}, {"nucleus": "¹¹⁵In of atom 12", "neighbours": "O at 2.09, 2.15, 2.24, 2.26, 2.37 and 2.38 Å; nearest metal Ga at 3.11 Å", "from_the_defect_Å": 5.3, "in_the_perfect_film": "O at 2.07, 2.15, 2.23, 2.25, 2.35 and 2.49 Å; nearest metal Ga at 3.12 Å", "moved_from_there_Å": 0.05, "spin_in_s,_p_and_d": {"r²SCAN": "0.002 0.001 0.001", "LAK": "0.001 0.001 0.001", "HSE06": "0.002 0.001 0.000"}, "isotropic_coupling_MHz": {"r²SCAN": 46.0, "LAK": 35.0, "HSE06": 42.1}, "principal_values_MHz": {"r²SCAN": [44.2, 44.4, 49.3], "LAK": [33.2, 33.4, 38.5], "HSE06": [40.3, 40.6, 45.4]}}], "ESR_pattern's_standard_deviation_mT": {"whole": {"r²SCAN": 55.6, "LAK": 55.7, "HSE06": 56.9}, "without_the_nucleus_that_adds_most": {"r²SCAN": 34.2, "LAK": 33.8, "HSE06": 34.9}}, "run_times": ["r²SCAN single point with spin, and hyperfine couplings, in VASP (160 atoms): 2,001 s on 16 vCPUs (AMD EPYC).", "LAK single point with spin, and hyperfine couplings, in VASP (160 atoms): 1,521 s on 16 vCPUs (Intel Xeon).", "HSE06 single point with spin, and hyperfine couplings, in VASP (160 atoms): 5,207 s on 32 vCPUs (Intel Xeon)."]}